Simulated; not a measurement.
{"formula": "Sr2VN3", "space_group": "C2/c", "property": "point defect", "of": {"defect": "interstitial V"}, "method": {"name": "r²SCAN supercell at one k-point, searched from several starting structures in PBEsol, relaxed in VASP, given its energies by single points in our DFT code, corrected for its size, and set against HSE06's band edges", "program": "VASP 6.6.1 for the supercells' structures, with our DFT code for their energies, our DFT code for the band edges and the permittivity, and pydefect 0.10.1 for the correction", "known_error": "This sort of defect wasn't checked systematically, but donors' levels deeper than 0.1 eV were 0.4 eV from measured ones on average, and anion vacancies' 0.6 eV; formation energies were 0.5 eV off for Schottky and Frenkel pairs, nearly all in halides, and a like calculation of neutral oxygen vacancies was 0.8 eV off. All those tests but the oxygen vacancies' had VASP's energies for the supercells, and not our DFT code's. The cells weren't relaxed again in our DFT code, which would usually change the energies only slightly. A capture's relaxation and emission peak are more sensitive to that."}, "notes": ["Charges from +5 to −1 were calculated, in a supercell of 72 atoms whose images lie 10.2 Å apart. There, at one mean-value k-point, away from Γ, VASP relaxed 33 defect structures with PBEsol, and then, with r²SCAN, the best at each charge that the defect held. A relaxation stops, often at its first step in the second functional, once it is predicted to gain under 4 meV more in the first or 8 meV in the second, and that gain is counted. One that runs out of steps may have up to 50 meV left. The size correction (after Kumagai and Oba) uses a static permittivity of 15 to 25 by axis.", "The remaining notes are on the crystal's structure and ground state.", "The gap in r²SCAN is typically 20 to 30% too narrow, by our tests."], "caution": "Some of these results are doubtful; see the notes after them.", "structure": {"cell": {"a": 5.703, "b": 10.987, "c": 12.296, "beta": 90.75}, "sites": [["Sr", "8f", 0.2456, 0.1109, 0.4228], ["Sr", "8f", 0.2464, 0.1973, 0.8539], ["V", "8f", 0.2449, 0.4978, 0.3359], ["N", "4e", 0, 0.0237, 0.25], ["N", "4e", 0, 0.5516, 0.25], ["N", "8f", 0.2239, 0.3399, 0.3666], ["N", "8f", 0.2394, 0.0894, 0.0467]], "relaxed_in": "r²SCAN", "starting_structure": "a calculated one from the Materials Project"}, "values": {"host_band_gap_eV": 2.54, "stable_charges": null, "transition_levels": [{"charges": "+5/+4", "above_valence_band_eV": 1.14, "below_conduction_band_eV": 1.4}, {"charges": "+4/+3", "above_valence_band_eV": 1.51, "below_conduction_band_eV": 1.03}, {"charges": "+3/+2", "above_valence_band_eV": 1.85, "below_conduction_band_eV": 0.68}, {"charges": "+2/+1", "above_valence_band_eV": null, "below_conduction_band_eV": null}], "formation_energy_with_fermi_level_at_valence_band_top_eV": {"+5": -4.36, "+4": -3.22, "+3": -1.72, "+2": 0.14, "+1": null}, "formation_energy_with_fermi_level_in_mid_gap_eV": 1.85, "growth_for_these_energies": {"favours_the_defect": "most", "chemical_potentials_from_elements_at_0_K_eV": {"V": -0.34}, "in_equilibrium_with": ["elemental Sr", "solid V₂N from the Materials Project"]}, "opposite_growth": {"chemical_potentials_from_elements_at_0_K_eV": {"V": -3.91}, "in_equilibrium_with": ["N₂ gas at 1000 K and 1 bar", "solid Sr₅VN₅ (structure by analogy)"], "adds_to_formation_energy_eV": 3.56}, "unpaired_electrons": {"+5": 0, "+4": 1, "+3": 2, "+2": 3}, "capture_of_a_carrier": {"charge_before": 5, "captures": "electron", "zero_phonon_line_eV": 1.4, "relaxation_energy_eV": 0.29, "mean_phonon_energy_meV": 80, "huang_rhys_factor": null, "classical_barrier_to_nonradiative_capture_eV": null, "emission_peak_if_radiative_eV": 1.1, "emission_width_at_300_K_eV": 0.38}}, "ground_state": {"method": "r²SCAN", "program": "our DFT code", "energy_above_hull_meV_per_atom": 0, "magnetic_order": "none"}, "notes_on_the_results": {"notes": ["Aligned by the mean electrostatic potential, HSE06's valence-band top lies 0.40 eV below r²SCAN's, and its conduction-band bottom 0.28 eV above r²SCAN's, whose gap is 1.85 eV with the supercell's settings. Unless it is said below, a deep level stays put while those edges move, so its depth changes by that edge's shift.", "The formation energies and levels are from single points in our DFT code with r²SCAN, at the same k-point, on the structures that VASP relaxed: the perfect cell's and the defect's at charges of +5, +4, +3, +2, +1, 0 and −1. The elements' energies are our DFT code's too, as the chemical potentials are. The structures, the spins, the orbitals that decide which states count and the relaxation that follows a capture are VASP's. So are r²SCAN's own gap and band edges above.", "The level (+2/+1) isn't given: a further electron may well be held like the one before it, but this method can't show how deeply. It isn't known whether the defect can turn negative. At a charge of +2 and 0 the electron has a wide orbital made of the band's own states, so that electron's energy is counted from the conduction-band bottom, and moves with it from r²SCAN to HSE06.", "At a charge of +3, with two unpaired electrons and 39% of the atoms' spin on one V, it has 4 N at 1.87 to 1.94 Å, and 2 N atoms have moved 0.7 to 0.8 Å towards it. At a charge of +2, with three unpaired electrons and 46% of the atoms' spin on one V, it has 4 N at 1.92 to 2.03 Å, and 2 N atoms have moved 0.7 Å towards it. At a charge of +4, with one unpaired electron and 54% of the atoms' spin on one V, it has 4 N at 1.86 to 1.91 Å, and 2 N atoms have moved 0.8 to 0.9 Å towards it. At a charge of +5, it has 4 N at 1.84 Å, and 2 N atoms have moved 0.8 to 0.9 Å towards it. At a charge of 0, with five unpaired electrons and 33% of the atoms' spin on one V, it has 4 N at 1.95 to 2.06 Å.", "At a charge of −1 it or the atoms near it can rearrange, but the best such structure that was found misses being stable by 0.36 eV where it comes nearest: it has 3 N at 1.81 to 2.06 Å, and one Sr atom has moved 1.0 Å away from it.", "From its element at 0 K, whatever else that would form, it costs 0.34 eV less.", "At a charge of +5 the defect can capture an electron from the conduction-band bottom, which frees 1.40 eV. The atoms then move, and give 0.29 eV to phonons, so the emission peaks at 1.10 eV. Of that relaxation, 0.12 eV is the correction for the cell's size, mostly for the ions' polarisation beyond it. The motion and its forces are only those within the cell. By the forces that set off that motion, the phonons' mean energy is 80 meV. That makes the band 0.36 eV wide at half its height in the cold, and 0.38 eV at 300 K. The classical barrier to capture and the Huang–Rhys factor are too sensitive to the small forces that were left on the initial structure to be given. Any error in HSE06's gap passes into these energies. Stiff modes rule the phonons' mean energy, so a Huang–Rhys factor made from it would be a lower bound. This isn't the light of a transition within V's own d or f shells, which wasn't calculated. In our tests in GaN, this method's emission peaks were 0.15 to 0.9 eV too low.", "Where V has a partly filled d or f shell, its levels are less sure, since r²SCAN misplaces such a shell. At a charge of +1 a state with two unpaired electrons lay lowest in PBEsol, but had some of its charge in a band. So the one that was kept, with no unpaired electrons, may be an excited state, and that charge more stable than it seems. At a charge of −1 a state with two unpaired electrons lay lowest in PBEsol, but had some of its charge in a band. So the one that was kept, with no unpaired electrons, may be an excited state, and that charge more stable than it seems. At a charge of 0 a state with three unpaired electrons lay lowest in PBEsol, but had some of its charge in a band. So the one that was kept, with five unpaired electrons, may be an excited state, and that charge more stable than it seems. At a charge of +5 the correction for the cell's size is 2.5 eV. It takes the charge as a point, and hasn't been tested here at so high a charge, so what rests on that state is less sure than usual.", "These further numbers aren't settled. By r²SCAN's own states, at +5, +4, +3, +2, +1, 0 and −1, (+2/0) lies 0.29 eV below the conduction-band bottom, and (+2/+1) lies 0.30 eV inside the conduction band. A carrier in a wide orbital is counted from its band edge there, and moves with it from r²SCAN to HSE06. The energy of so spread an electron depends on the cell. At its one k-point, the perfect crystal's lowest empty level lies 0.06 eV above the conduction-band bottom.", "Whether a charge more negative than +1 is stable isn't known, since that turns on an energy that this method can't give.", "These numbers aren't settled, and are only for information. The charges that came out stable are +5, +4, +3, +2 and 0. With the Fermi level at the valence-band top, the formation energy came out at 2.53 eV or less at a charge of +1, 4.64 eV at 0 and 7.53 eV at −1. A bound isn't a run's energy, but that of the next charge with a weakly bound carrier added. Counted from the valence-band top, the runs put the level (+2/0) at 2.25 eV.", "N₂ is taken as no richer than at 1000 K and 1 bar, and all else is at 0 K. With the Fermi level less than 0.87 eV above the valence-band top its energy is below zero, so it would form until it had pushed the Fermi level back.", "The size correction reaches 2.5 eV, so the energy at a charge of +5 and +4 is less sure. Only its likeliest places were calculated, so a lower one may have been missed. Only the nearest neighbours are listed, so longer bonds may be left out. HSE06 often makes so wide a gap too narrow, by a few tenths of an eV or, in the widest, by over 2 eV, so levels may lie further from one edge or both than is given, and one just inside the true gap may be missed. The edges' error also passes into the formation energies of charged states, and of those with a shallow or localised carrier."]}, "run_times": {"this_property": ["Our DFT code, r²SCAN single point, 9 runs: from 16 s (24 atoms, 30 k-points) to 2.9 min (73 atoms, 1 k-point, spin-polarised, charged cell) on 4 vCPUs, summing to 11 min.", "Our DFT code, HSE06 single point with band energies (24 atoms, 30 k-points, bands at 5 k-points): 4.6 min on 16 vCPUs (AMD EPYC).", "Our DFT code, r²SCAN single point with band energies (24 atoms, 75 k-points, bands at 4 k-points): 12 s on 16 vCPUs (AMD EPYC).", "Our DFT code, r²SCAN DFPT Γ-point phonons, permittivity and Born charges with their ground state (24 atoms, 48 k-points, further k-points of its own for the field's response): 99 s on 16 vCPUs (AMD EPYC).", "pydefect, finite-size charge corrections, 42 runs: 2 to 3 s each on 4 vCPUs, summing to 96 s.", "Its runs, timed or not, include those on the perfect crystal, and any on an element, but not those behind its hull of competing phases."]}}